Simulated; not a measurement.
{"formula": "NiZnGe", "space_group": "I4/mmm", "property": "Bader charges", "method": {"name": "r²SCAN, with Bader's analysis of the density", "program": "our DFT code", "known_error": "In our tests on over 100 crystals, our DFT code's and VASP's mean charges of an element differed by 0.01 e in the median, and by about 0.3 e at most, in perchlorates, where our DFT code's match a calculation with all the electrons."}, "notes": ["A Bader charge is not an oxidation state: in a salt it's usually smaller, and in an alloy it also counts how the atoms share the space.", "Our own script averages the atoms' charges, and gives any maximum of the density on a bond between two like atoms of a non-metal or metalloid to those atoms.", "Electrons between the atoms, as in an electride, count as an atom's unless the density has a maximum there."], "caution": "The crystal's structure or ground state is in some doubt; see the notes after the results.", "values": {"mean_charges_e": {"Ni": -0.39, "Zn": 0.24, "Ge": 0.15}, "mean_basin_volumes_Å3": {"Ni": 12.9, "Zn": 14.6, "Ge": 16.4}}, "structure": {"cell": {"a": 3.992, "c": 11.037}, "sites": [["Ni", "4e", 0, 0, 0.1258], ["Zn", "4c", 0, 0.5, 0], ["Ge", "4d", 0, 0.5, 0.25]], "relaxed_in": "r²SCAN", "starting_structure": "a calculated one, made by putting other elements into a structure from the Materials Project or the Crystallography Open Database and relaxing it with the learned potential PET-OMat"}, "ground_state": {"method": "r²SCAN", "program": "our DFT code", "energy_above_hull_meV_per_atom": 32, "magnetic_order": "none"}, "notes_on_the_results": {"notes": ["The remaining notes are on the crystal's structure and ground state.", "Another structure of this formula, one built by analogy with a form of MgNiGe, in space group Pnma, lies 12 meV per atom below the crystal."]}, "run_times": {"this_property": ["Our DFT code, r²SCAN single point with Bader charges (6 atoms, 972 k-points): 21 s on 4 vCPUs (AMD EPYC)."]}}